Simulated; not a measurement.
{"formula": "ZrVO4", "space_group": "C2/m", "property": "band gap and magnetic moments under pressure", "method": {"name": "r²SCAN+U (U = 1 eV on V), from cells of slightly less and more volume with the shape and atoms relaxed, at 0 K", "program": "dft", "known_error": "In our tests of r²SCAN on nine mostly stiff crystals without moments, the gap's dE/d ln V was on average 1.0 eV from the measured one and its dE/dP 7 meV per GPa, though a soft crystal's error per GPa can be many times that, and those tests say nothing of a magnet's slopes."}, "notes": ["The remaining notes are on the crystal's structure and ground state.", "r²SCAN+U can choose the wrong magnetic order, or give one to a crystal that really has none.", "A U can give moments to a compound with one d electron that really has none, as it does the metal SrVO₃, and VO₂, whose ions really pair."], "caution": "Some of these results are doubtful; see the notes after them.", "structure": {"cell": {"a": 12.787, "b": 3.865, "c": 6.688, "beta": 107.46}, "sites": [["Zr", "4i", 0.1047, 0, 0.2123], ["V", "4i", 0.1951, 0, 0.7961], ["O", "4i", 0.0608, 0, 0.8799], ["O", "4i", 0.1284, 0, 0.5388], ["O", "4i", 0.2654, 0, 0.1387], ["O", "4i", 0.3448, 0, 0.7664]], "relaxed_in": "r²SCAN+U (U = 1 eV on V)", "starting_structure": "a calculated one from the Alexandria database"}, "values": {"gap_slope_with_pressure_meV_per_GPa": null, "gap_slope_with_log_volume_eV": null, "least_direct_gap_slope_with_log_volume_eV": 1.89, "log_moment_slope_with_log_volume": 0.44, "hydrostatic_bulk_modulus_GPa": 137}, "ground_state": {"method": "r²SCAN+U", "program": "dft", "energy_above_hull_meV_per_atom": 56, "band_gap_eV": 1.5, "magnetic_order": "antiferromagnetic", "kind_of_order_is_decided_in_this_method": false}, "notes_on_the_results": {"notes": ["With 2% less and more volume (steps of 0.02 in ln V), and the shape and atoms relaxed, in the same magnetic order, the pressure changes by +2.69 and −2.81 GPa, which is a bulk modulus of 137 GPa. Each 1% of volume changes a by 0.23%, b by 0.43% and c by 0.18%, and the angles too.", "The r²SCAN+U gap changes by −28 meV when squeezed and by +40 meV when stretched. Those make no single slope. The squeezed side alone gives a dE/d ln V of 1.39 eV and the stretched side 2.00, and neither counts as a result.", "The least direct gap changes by −34 meV when squeezed and by +42 meV when stretched, so its dE/d ln V is 1.89 eV and its dE/dP is −13.8 meV per GPa.", "The integral of the spin density's size, which is 0.21 μB per atom, changes by −0.78% when squeezed and by +0.98% when stretched, so d ln m/d ln V is 0.44.", "The remaining notes are on the crystal's structure and ground state.", "Another structure of this formula, one from Alexandria in space group P2/c, lies 51 meV per atom below the crystal.", "The magnetic order is undecided, since the lowest states are too close to rank with confidence.", "The gap depends on the order: in r²SCAN+U and on the same k-points, another state, with a net moment of 1.0 μB per formula unit, has a gap that is 0.08 eV narrower."]}, "run_times": {"this_property": ["r²SCAN+U relaxation in a fixed cell, 9 runs (24 atoms, 120 k-points, spin-polarised): from 26 s (3 steps) to 50 s (7 steps) on 16 vCPUs (AMD EPYC), summing to 5.7 min.", "r²SCAN+U single point with band energies, 3 runs (24 atoms, 120 k-points, spin-polarised): from 20 s (bands at 63 k-points) to 22 s (bands at 47 k-points) on 16 vCPUs (AMD EPYC), summing to 64 s.", "Together these used 1.8 vCPU-hours."]}}